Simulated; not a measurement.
{"formula": "HfZrSe4", "space_group": "C2/m", "property": "one free layer's structure and bands, and the energy to peel it off the crystal", "method": {"name": "r²SCAN+rVV10, with HSE06 for the gap that is marked so", "program": "dft", "known_error": "In our tests its exfoliation energies lay within the wide scatter of measurements for three crystals and 35% under the one measurement for a fourth, the gaps of 11 monolayers were on average a fifth narrower than tunnelling spectra give on a substrate (which itself narrows them), and the ionisation energies of three dichalcogenides were within 0.15 eV of the usual values on a substrate, so that with the narrow gaps their affinities came out 0.4 to 0.6 eV too large, while wide-gap BN's ionisation energy was 1.5 eV too small. Those tests were all without HSE06."}, "notes": ["The layer's other figures leave out spin–orbit coupling.", "The shortest contact between the crystal's layers is Se–Se.", "The layer was relaxed with about 14 Å of vacuum between its images, keeping its symmetry, and wasn't tested for distortions or unstable vibrations. Its cell is converged to about 0.3% by its stress, with any steps made between relaxations in fixed cells.", "The space group and the ground state are the bulk crystal's, as are the sizes of the errors in the later notes, though their warnings about the method hold for the layer too.", "The remaining notes are on the crystal's structure and ground state.", "With spin–orbit coupling a gap in r²SCAN+rVV10 is usually too narrow, so it needn't be nearer the real one than the gap without."], "caution": "Some of these results are doubtful; see the notes after them.", "structure": {"free_layer": {"layer_group_in_its_standard_setting": "p2/m11", "cell": {"a": 3.772, "b": 6.534, "gamma": 90.0}, "columns": ["element", "x", "y", "height_Å"], "atoms": [["Hf", 0.0, 0.0, 0.0], ["Zr", 0.5, 0.5, 0.0], ["Se", 0.0, 0.6693, -1.565], ["Se", 0.5, 0.1641, -1.559], ["Se", 0.5, 0.8359, 1.559], ["Se", 0.0, 0.3307, 1.565]], "relaxed_in": "r²SCAN+rVV10"}, "bulk_crystal": {"cell": {"a": 12.894, "b": 3.772, "c": 6.534, "beta": 99.74}, "sites": [["Hf", "2a", 0, 0, 0], ["Zr", "2d", 0, 0.5, 0.5], ["Se", "4i", 0.1232, 0, 0.3718], ["Se", "4i", 0.3773, 0, 0.1231]], "relaxed_in": "r²SCAN+rVV10", "starting_structure": "a calculated one from the Alexandria database"}}, "values": {"exfoliation_energy_meV_per_Å2": 16.6, "exfoliation_energy_meV_per_atom": 68, "exfoliation_energy_from_a_better_stacking_meV_per_Å2": 18.9, "layer_band_gap_eV": 0.84, "layer_gap_is_direct": null, "layer_least_direct_gap_eV": 0.86, "layer_least_direct_gap_at": "Γ", "layer_band_gap_hse06_eV": 1.2, "layer_band_gap_with_spin_orbit_eV": 0.67, "layer_ionisation_energy_eV": 5.94, "layer_electron_affinity_eV": 5.1, "layer_magnetic_order": "none", "layer_thickness_between_outermost_nuclei_Å": 3.13, "layer_strain_when_freed_percent": 0.0, "layer_spacing_in_the_crystal_Å": 6.35, "shortest_contact_between_layers_Å": 3.89}, "ground_state": {"method": "r²SCAN+rVV10", "program": "dft", "energy_above_hull_meV_per_atom": 10, "magnetic_order": "none"}, "notes_on_the_results": {"notes": ["By an estimate from runs of rigid layers, the crystal would gain 2.3 meV/Å² by sliding its layers to another stacking.", "The layer's gap comes out indirect, with its valence top at Γ and its conduction bottom at S, but by under 0.1 eV, too little for the method to settle.", "In HSE06, by the DFT code, at the same positions and without spin–orbit coupling, the layer's gap is 1.20 eV, direct or nearly so. The crystal's gap in HSE06 is 0.93 eV.", "In the DFT code's r²SCAN+rVV10, the layer's gap is 0.67 eV with spin–orbit coupling and 0.84 eV without.", "The remaining notes are on the crystal's structure and ground state.", "Another structure of this formula, one built by analogy in space group P2/m, lies 9 meV per atom below the crystal.", "At its size, the gap in r²SCAN+rVV10 is typically 20 to 40% too narrow, by our tests, and can be under half the real one."]}, "run_times": {"this_property": ["r²SCAN+rVV10 single point, 10 runs (6 atoms): from 13 s (40 k-points, cell with vacuum) to 28 s (240 k-points) on 4 vCPUs (AMD EPYC), summing to 3.7 min.", "r²SCAN+rVV10 single point (6 atoms, 240 k-points): 9 s on 16 vCPUs (AMD EPYC).", "r²SCAN+rVV10 relaxation in a fixed cell, 3 runs (6 atoms, 40 k-points, cell with vacuum): from 8 s (2 steps) to 11 s (4 steps) on 16 vCPUs (AMD EPYC), summing to 30 s.", "r²SCAN+rVV10 single point with band energies, 2 runs (6 atoms, 40 k-points, bands at 82 k-points, cell with vacuum): 10 to 11 s each on 16 vCPUs (AMD EPYC).", "r²SCAN+rVV10 single point with band energies, 2 runs (6 atoms, 40 k-points, bands at 10 k-points, cell with vacuum): 12 to 16 s each on 4 vCPUs (AMD EPYC).", "HSE06 single point with band energies (6 atoms, 32 k-points, bands at 2 k-points, cell with vacuum): 23 s on 32 vCPUs (AMD EPYC).", "HSE06 single point with band energies (6 atoms, 96 k-points, bands at 2 k-points): 26 s on 16 vCPUs (AMD EPYC).", "r²SCAN+rVV10+SOC single point with band energies, 2 runs (6 atoms, 30 k-points): 19 s (bands at 12 k-points) and 25 s (with a search for the band edges over many further k-points) on 16 vCPUs (AMD EPYC).", "Together these used 64 vCPU-minutes."]}}